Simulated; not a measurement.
{"formula": "KHg2F8", "space_group": "C2/m", "property": "magnetic ground state among collinear orders", "method": {"name": "r²SCAN+rVV10", "program": "dft", "known_error": "On insulators without a U in our tests, it told rightly whether a magnet has a net moment or is an antiferromagnet in 124 of 135, missed measured ordered moments by 0.4 μB on average, and gave an order to 9 of 22 that really have none. Its competing phases and elements may have used any of our builds. Put on one zero, their energies agreed within 0.13 meV per atom in nine of ten, but about one magnetic run in fifty ended in another state."}, "notes": ["The moments are spins alone, and a site's is that within a sphere whose radius is about 0.4 of its atom's shortest bond.", "A label such as F1 counts that element's sites, in the structure's order.", "The values with spin–orbit coupling rest on a further run, with no atom moved and the spins started along c. All the others leave it out."], "caution": "Some of these results are doubtful; see the notes after them.", "values": {"magnetic_order": "antiferromagnetic", "kind_of_order_is_decided_in_this_method": true, "net_moment_μB_per_formula_unit": 0.0, "site_moments_μB": {"Hg": [0.17, -0.17], "F1": [0.08, -0.08], "F2": [0.08, -0.08], "F3": [0.08, -0.08]}, "with_spin_orbit": {"sizes_of_spin_moments_μB": {"Hg": 0.17}}, "without_it_on_the_same_k_points": {"sizes_of_spin_moments_μB": {"Hg": 0.17}}, "list_of_orders": [{"order": "the ground state's order (spins opposed in none of the Hg–Hg pairs at 3.61 Å, none at 3.86 Å and all at 4.68 Å)", "energy_meV_per_magnetic_atom": -1.8}, {"order": "spins opposed in all of the Hg–Hg pairs at 3.61 Å, none at 3.86 Å and all at 4.68 Å", "energy_meV_per_magnetic_atom": -1.5}, {"order": "spins opposed in all of the Hg–Hg pairs at 3.61 Å, all at 3.86 Å and half at 4.68 Å", "energy_meV_per_magnetic_atom": -0.5}, {"order": "spins opposed in none of the Hg–Hg pairs at 3.61 Å, all at 3.86 Å and half at 4.68 Å", "energy_meV_per_magnetic_atom": -0.4}, {"order": "parallel spins", "energy_meV_per_magnetic_atom": 0}]}, "structure": {"cell": {"a": 9.424, "b": 7.899, "c": 5.099, "beta": 103.2}, "sites": [["K", "2a", 0, 0, 0], ["Hg", "4i", 0.352, 0, 0.7054], ["F", "4i", 0.137, 0, 0.6205], ["F", "4i", 0.4281, 0, 0.2268], ["F", "8j", 0.1456, 0.2521, 0.2655]], "relaxed_in": "r²SCAN+rVV10", "starting_structure": "a calculated one from the Alexandria database"}, "ground_state": {"method": "r²SCAN+rVV10", "program": "dft", "energy_above_hull_meV_per_atom": 63}, "notes_on_the_results": {"notes": ["By their coarse meshes of k-points, the list's energies can be several meV off.", "The crystal's relaxation moved far from the starting structure.", "Another structure of this formula, one built by analogy with a form of KCe₂F₈, in space group P-1, lies 60 meV per atom below the crystal.", "Spins are parallel out to 3.85 Å, and opposed in all of the Hg–Hg pairs at 4.67 Å and in none at 5.10 Å. The spins form alternating (010) layers, 3.9 Å apart.", "This is the lowest state found from 19 collinear starts. The list's distances and energies, per Hg, are from rougher runs with fewer k-points, on the structure relaxed from parallel spins. With the two compared states relaxed and with the full k-points, this state lies 2.1 meV per Hg below parallel spins. The list leaves out further states, from +0.5 up.", "In r²SCAN+rVV10, a gap as narrow as this crystal's is often half the real one, or less."]}}